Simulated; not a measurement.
{"subject": "InGaZnO₄ with Nb on 25% of the Zn sites (3.1×10²¹ cm⁻³)", "series": ["Dopants on 25% of the Zn sites of InGaZnO₄ (3.1×10²¹ cm⁻³)", "Nb on Zn in InGaZnO₄"], "host": {"name": "InGaZnO₄", "space_group": "R3m", "conventional_vectors_ang": {"a": [-1.655, 2.867, 0.0], "b": [3.311, 0.0, 0.0], "c": [0.0, 0.0, -25.765]}, "about": "Its lattice was relaxed beforehand in our DFT code, with r²SCAN. It's a crystal with its Ga and Zn in separate layers. Real IGZO has those mixed, and in transistors is mostly amorphous.", "conduction_edge_at": "Γ", "valence_edge_at": "0.33 of the way from Γ to Z"}, "cell": {"about": "One neutral dopant in a periodic cell with the undoped lattice, so the dopants form an ordered array, all of them substitutional, with no pairs, clusters or compensating defects. It doesn't show whether so much can be dissolved, or how much of it would be active in a real sample. In particular, one neutral dopant can't form a negative DX centre by taking another's electron.", "formula": "Zn3In4Ga4O16Nb", "nearest_dopants_apart_ang": 6.6, "vectors_ang": [[-3.311, 5.734, 0.0], [6.621, 0.0, 0.0], [0.0, -3.823, -8.588]]}, "structure": {"method": "r²SCAN in VASP 6.6.1 (our patched build), on a k-mesh of 4×4×4, shifted off Γ, with our own optimiser. PBEsol first relaxed 7 starts with no symmetry in a cell of 63 atoms: the dopant on its site, with its neighbours moved out or in, with a bond broken in either of two ways, and shaken. r²SCAN then relaxed the lowest few there, each with the symmetry that it nearly had, and the best once more with no symmetry and a bond stretched. That search was repeated in a cell of 28 atoms, where free electrons cost more, and its best form, if new, was tried too. The lowest, and up to five others that might be lower at this concentration, were then relaxed in this cell. A form with less symmetry is taken only if it's lower by about 0.03 eV. In r²SCAN, a dopant whose valence differs from the replaced atom's began with a moment, and unless one is given lost it, or was lower without it. A hybrid's own relaxation, which wasn't run, might trap a carrier that this leaves free.", "known_error": "The search can miss a lower form for a dopant with two or more spare electrons. ", "site": "Zn site, beside 4 O", "point_group": "3m", "keeps_the_site's_symmetry": true, "dopant's_move_ang": 0.1, "bonds_ang": ["O 2.027", "O 2.027", "O 2.027", "O 2.109", "O 2.255"], "moment_bohr_magnetons": 2.03, "the_replaced_atom's_bonds_ang": ["O 1.969", "O 1.993", "O 1.993", "O 1.993"], "atoms_near_the_dopant_ang": ["Nb 0.000 0.000 0.000", "O 1.711 -0.988 0.455", "O -1.711 -0.988 0.455", "O 0.000 1.975 0.455", "O 0.000 0.000 -2.109", "O 0.000 0.000 2.255", "Ga 1.678 -0.969 2.492", "Ga -1.678 -0.969 2.492", "Ga 0.000 1.937 2.492"]}, "lattice_strain": {"method": "r²SCAN in VASP 6.6.1 (our patched build): the doped cell's stress, less the undoped cell's and corrected for the plane waves' cutoff and the forces left on its atoms, over the host's stiffness. This is the strain that would free the cell, to first order, averaged over the dopant's orientations. It includes the free carriers' own effect. The bands below are at the undoped lattice, and the gap's further change is the undoped host's under this strain, in r²SCAN.", "known_error": "Against measured lattices, for 17 dopants in Si, Ge, diamond, GaAs, GaSb and two oxides, the median error in the strain over the dopants' density was 0.25 Å³, or 9%, with every sign right, which passed our check. In those oxides, Nb's in SrTiO₃ was 1% too large, and Sn's in In₂O₃ 37% too small. It has no layered host.", "mean_linear_strain_percent": 1.085, "by_axis_percent": {"across c": 0.871, "along c": 1.512}, "linear_strain_over_the_dopants'_density_ang3": 3.54, "gap's_further_change_eV": -0.136}, "bands": {"method": "Each method is a self-consistent run in VASP 6.6.1 (our patched build) on the structure above, with a Gaussian smearing of 0.08 eV and no spin–orbit coupling. Our own script unfolds its orbitals by projecting them on the host's Bloch states. A doped cell's band edge is where most of the weight of the host's edge state has gone, so the dopant's own states may lie in the gap beyond it. Where the dopant splits degenerate states, an edge or valley is the mean of those that fold onto one k-point of the cell. Changes are from the same cell with no dopant, and an edge's own shift is against the mean potential at the cores of the host's atoms beyond the dopant's neighbours. A share on an atom is that of the weight within all the atoms' spheres. Carriers count as free where over half of their orbital (or 35%, if that gives a whole number of them) lies on the host's few states nearest the edge, or nearly all on its nearest dozen, and the edge itself holds some. Two filled orbitals that share one such state evenly count as one. The plane waves reach 430 eV, with the PAW files Ga_d_GW, In_d_GW, Nb_sv, O_GW and Zn_GW. The undoped host's Fermi surface for that many carriers comes from fine k-meshes of its primitive cell, in the same method, at 0 K, and gives the rigid bands' values. The unfolded band's shift and slope at 2 pairs of k-points then give the values with the dopant, and those with the same carriers in a uniform background in its place. Those points lie away from the array's Bragg planes, on HSE06's surface for the nearest of 0.5, 1, 2 or 3 carriers in the cell. An ordered array also slows an orbital just by mixing in the host's states that it folds nearby, as a random alloy wouldn't. So the slope is divided by that which the same mixture of up to 14 of the nearest would have in the rigid bands. The Fermi level and the edges keep the array's repulsion between those states, except among nearly level ones, whose mean is taken. The optical mass is ne²/ε₀ωp², with ωp unscreened, so a measured plasma edge lies lower by about √ε∞. It has no enhancement by phonons. None of these functionals has the carriers' dynamical screening, which narrows a real doped crystal's gap, and only the hybrid has part of their exchange. The absorption edge is the lowest vertical transition that the carriers don't block, whether or not it's allowed, with no excitons or band tails. The band that holds no carriers is taken to shift as its edge does. The array folds host states near the conduction edge onto each other, and the dopant's self-consistent potential mixes them. The scattering potential is the root-mean-square matrix element between those that first become nearly level, about 2.69 eV from the edge and 1.12 Å⁻¹ apart, times the cell's volume. Where a second band is nearly level at the same wavevector, the mean includes the element with it too, which may be zero by symmetry. In the Born approximation the rate of scattering between them goes as its square. It isn't a mobility, and says nothing of scattering between other states. It's left out where the dopant mixes them strongly with further levels. Levels are from the doped cell's valence edge, and their ranges are over the k-points that were run. The dopant's own are the states with over a quarter of their weight on it, within the energies that were looked at. For these levels, an edge that isn't well defined is taken as the undoped cell's, aligned by the potential at the cores, or, in a cell with no free carriers or partly filled band, as its lowest empty level, if that is higher.", "known_error": "The masses missed our check against measured plasma energies: for 10 pairs of host and dopant, HSE06's median error was 32%, and the meta-GGAs' 19 to 34%. In HSE06, Mo in In₂O₃ got no mass, and counts as a miss. P in Ge was within 1%, Sn in In₂O₃ about 10% too light, C in GaAs 45% too heavy, and Nb in SrTiO₃ 65% too light. Two labs' masses for Al in ZnO themselves differ by a factor of 1.8. The rise of the absorption edge, or of the Fermi level over the valence edge, missed our check: for 10 donors in oxides and GaN, HSE06's was always above the measured one, by a median of 0.24 eV, or 82%, and the meta-GGAs' by 0.23 to 0.29 eV. It had the right order in 39 of the 41 pairs of one lab's samples that differ by over 0.05 eV. The gap's narrowing by carriers missed our check: for Si in β-Ga₂O₃ and Zn in GaAs, HSE06 gave only about 12% of that inferred from measurements, and the meta-GGAs about 5%. Which of a dopant's carriers are bound, and its own levels, weren't checked against measurements, and one dopant in a cell can't be a mixture of charge states. Mo on 6.25% of In₂O₃'s In sites has no free electrons here in HSE06, though measured Mo-doped films have 2 to 5×10²⁰ cm⁻³. In our tests on F in ZnO and Al in Si, a cutoff of 620 eV with finer grids moved the meta-GGAs' change of gap, Fermi level and mass by at most 1%. For Al in 54 atoms of Si, a finer k-mesh moved HSE06's by 3%, 1% and under 1%. The array's shape matters. For 147 dopants in two shapes of cell, scaled to one concentration, r²SCAN's change of gap differed by a median of 0.012 eV (28% of it), and for one in ten by over 0.04 eV, or more than its own size. Between two shapes of cell, for 120 donors and acceptors in r²SCAN, the dopant's effect on the Fermi level differed by a median of 0.006 eV (2% of its depth), and for one in ten by over 0.04 eV (9%). Its effect on the mass differed by under 4% of the mass for nine in ten. ", "HSE06, a screened hybrid": {"k_mesh": "3×3×3, through Γ", "spin": "It was started with a moment, and the array's moments are all parallel. An edge's level is the two spins' mean.", "outcome": "Each dopant gives 1 free electron to the host's conduction band, or 3.1×10²¹ cm⁻³.", "moment_bohr_magnetons": {"cell": 2.07, "in_the_dopant's_sphere": 1.52, "in_its_neighbours'": 0.06}, "undoped_gap_eV": 2.996, "conduction_edge": {"shift_eV": -0.283, "weight_kept_percent": 96, "on_the_dopant_percent": 1.2, "minority_spin_over_majority_eV": 0.094}, "valence_edge": {"note": "It isn't well defined, since the dopant spreads its weight over levels that lie well apart.", "split_in_the_majority_spin_between": [{"shift_eV": -2.193, "weight_percent": 9}, {"shift_eV": -1.021, "weight_percent": 26}, {"shift_eV": -0.775, "weight_percent": 9}, {"shift_eV": -0.377, "weight_percent": 21}, {"shift_eV": 6.356, "weight_percent": 12}]}, "free_electrons": {"with_the_dopant": {"fermi_level_above_the_conduction_edge_eV": 2.059, "optical_mass_in_electron_masses": 0.611, "unscreened_plasma_energy_eV": 2.63}, "undoped_in_a_uniform_background": {"gap_change_eV": -0.244, "fermi_level_above_the_conduction_edge_eV": 2.116, "absorption_edge's_rise_eV": 1.874, "optical_mass_in_electron_masses": 0.607, "unscreened_plasma_energy_eV": 2.64}, "undoped_with_rigid_bands": {"fermi_level_above_the_conduction_edge_eV": 2.006, "absorption_edge's_rise_eV": 2.008, "optical_mass_in_electron_masses": 0.634, "optical_mass_by_axis": {"across c": 0.532}, "unscreened_plasma_energy_eV": 2.58, "states_at_the_fermi_level_per_eV_cm3": 3.2e+21}}, "band_at_the_fermi_surface": {"slope_over_the_undoped_band's": 1.04, "at_each_pair_of_k_points": [1.04, 1.04], "with_only_the_seven_nearest_put_down_to_the_array": 1.03, "with_the_array's_own_slowing": 1.03, "weight_kept_percent": 96, "on_the_dopant_percent": 1.4, "mostly_in_its_shell": "d", "on_the_replaced_atom_when_undoped_percent": 2.0}, "scattering_potential_for_electrons_eV_ang3": 22.0, "dopant's_own_levels": [{"shell": "d", "lies": "in the conduction band", "spin": "majority", "mean_eV": 3.37, "range_eV": [3.27, 3.47], "filled_percent": 100, "on_the_dopant_percent": 79}], "energies_looked_at_eV": [-1.5, 6.2]}, "r²SCAN, a meta-GGA": {"k_mesh": "6×6×6, shifted off Γ", "spin": "It was started with a moment, and the array's moments are all parallel. An edge's level is the two spins' mean.", "outcome": "Each dopant gives 1 free electron to the host's conduction band, or 3.1×10²¹ cm⁻³.", "moment_bohr_magnetons": {"cell": 2.01, "in_the_dopant's_sphere": 1.49, "in_its_neighbours'": 0.07}, "undoped_gap_eV": 1.748, "conduction_edge": {"shift_eV": -0.02, "weight_kept_percent": 96, "on_the_dopant_percent": 1.3, "minority_spin_over_majority_eV": 0.063}, "valence_edge": {"note": "It isn't well defined, since the dopant spreads its weight over levels that lie well apart.", "split_in_the_majority_spin_between": [{"shift_eV": -2.238, "weight_percent": 8}, {"shift_eV": -1.09, "weight_percent": 18}, {"shift_eV": -0.91, "weight_percent": 11}, {"shift_eV": -0.496, "weight_percent": 31}, {"shift_eV": 5.006, "weight_percent": 14}]}, "free_electrons": {"with_the_dopant": {"fermi_level_above_the_conduction_edge_eV": 1.934, "optical_mass_in_electron_masses": 0.66, "unscreened_plasma_energy_eV": 2.53}, "undoped_in_a_uniform_background": {"gap_change_eV": -0.003, "fermi_level_above_the_conduction_edge_eV": 1.997, "absorption_edge's_rise_eV": 1.996, "optical_mass_in_electron_masses": 0.653, "unscreened_plasma_energy_eV": 2.55}, "undoped_with_rigid_bands": {"fermi_level_above_the_conduction_edge_eV": 1.979, "absorption_edge's_rise_eV": 1.981, "optical_mass_in_electron_masses": 0.655, "optical_mass_by_axis": {"across c": 0.56}, "unscreened_plasma_energy_eV": 2.54, "states_at_the_fermi_level_per_eV_cm3": 3.4e+21}}, "band_at_the_fermi_surface": {"slope_over_the_undoped_band's": 0.99, "at_each_pair_of_k_points": [0.99, 0.99], "with_only_the_seven_nearest_put_down_to_the_array": 0.99, "with_the_array's_own_slowing": 0.98, "weight_kept_percent": 94, "on_the_dopant_percent": 2.4, "mostly_in_its_shell": "d", "on_the_replaced_atom_when_undoped_percent": 1.9}, "scattering_potential_for_electrons_eV_ang3": 20.0, "dopant's_own_levels": [{"shell": "d", "lies": "in the conduction band", "spin": "majority", "mean_eV": 3.11, "range_eV": [2.97, 3.24], "filled_percent": 100, "on_the_dopant_percent": 76}, {"shell": "d", "lies": "in the conduction band", "spin": "majority", "mean_eV": 5.0, "range_eV": [4.65, 5.23], "filled_percent": 0, "on_the_dopant_percent": 54}], "energies_looked_at_eV": [-1.5, 5.2]}, "TASK, a meta-GGA made for band gaps": {"k_mesh": "6×6×6, shifted off Γ", "spin": "It was started with a moment, and the array's moments are all parallel. An edge's level is the two spins' mean.", "outcome": "Each dopant gives 1 free electron to the host's conduction band, or 3.1×10²¹ cm⁻³.", "moment_bohr_magnetons": {"cell": 2.05, "in_the_dopant's_sphere": 1.59, "in_its_neighbours'": -0.03}, "undoped_gap_eV": 2.669, "conduction_edge": {"shift_eV": -0.109, "weight_kept_percent": 96, "on_the_dopant_percent": 1.3, "minority_spin_over_majority_eV": 0.137}, "valence_edge": {"note": "It isn't well defined, since the dopant spreads its weight over levels that lie well apart.", "split_in_the_majority_spin_between": [{"shift_eV": -2.345, "weight_percent": 8}, {"shift_eV": -1.188, "weight_percent": 13}, {"shift_eV": -1.034, "weight_percent": 12}, {"shift_eV": -0.558, "weight_percent": 35}, {"shift_eV": 5.45, "weight_percent": 16}]}, "free_electrons": {"with_the_dopant": {"fermi_level_above_the_conduction_edge_eV": 1.875, "optical_mass_in_electron_masses": 0.651, "unscreened_plasma_energy_eV": 2.55}, "undoped_in_a_uniform_background": {"gap_change_eV": -0.074, "fermi_level_above_the_conduction_edge_eV": 1.933, "absorption_edge's_rise_eV": 1.862, "optical_mass_in_electron_masses": 0.646, "unscreened_plasma_energy_eV": 2.56}, "undoped_with_rigid_bands": {"fermi_level_above_the_conduction_edge_eV": 1.899, "absorption_edge's_rise_eV": 1.901, "optical_mass_in_electron_masses": 0.652, "optical_mass_by_axis": {"across c": 0.548}, "unscreened_plasma_energy_eV": 2.55, "states_at_the_fermi_level_per_eV_cm3": 3.3e+21}}, "band_at_the_fermi_surface": {"slope_over_the_undoped_band's": 1.0, "at_each_pair_of_k_points": [1.0, 1.0], "with_only_the_seven_nearest_put_down_to_the_array": 0.99, "with_the_array's_own_slowing": 0.99, "weight_kept_percent": 95, "on_the_dopant_percent": 1.9, "mostly_in_its_shell": "d", "on_the_replaced_atom_when_undoped_percent": 1.9}, "dopant's_own_levels": [{"shell": "d", "lies": "in the conduction band", "spin": "majority", "mean_eV": 3.3, "range_eV": [3.21, 3.43], "filled_percent": 100, "on_the_dopant_percent": 79}, {"shell": "d", "lies": "in the conduction band", "spin": "majority", "mean_eV": 5.4, "range_eV": [5.11, 5.6], "filled_percent": 0, "on_the_dopant_percent": 63}], "energies_looked_at_eV": [-1.6, 6.1]}, "LAK, a meta-GGA made for gaps and bonding": {"k_mesh": "6×6×6, shifted off Γ", "spin": "It was started with a moment, and the array's moments are all parallel. An edge's level is the two spins' mean.", "outcome": "Each dopant gives 1 free electron to the host's conduction band, or 3.1×10²¹ cm⁻³.", "moment_bohr_magnetons": {"cell": 2.02, "in_the_dopant's_sphere": 1.51, "in_its_neighbours'": 0.08}, "undoped_gap_eV": 1.981, "conduction_edge": {"shift_eV": 0.017, "weight_kept_percent": 96, "on_the_dopant_percent": 1.3, "minority_spin_over_majority_eV": 0.062}, "valence_edge": {"note": "It isn't well defined, since the dopant spreads its weight over levels that lie well apart.", "split_in_the_majority_spin_between": [{"shift_eV": -2.236, "weight_percent": 8}, {"shift_eV": -1.113, "weight_percent": 15}, {"shift_eV": -0.952, "weight_percent": 12}, {"shift_eV": -0.516, "weight_percent": 34}, {"shift_eV": 5.176, "weight_percent": 15}]}, "free_electrons": {"with_the_dopant": {"fermi_level_above_the_conduction_edge_eV": 1.898, "optical_mass_in_electron_masses": 0.646, "unscreened_plasma_energy_eV": 2.56}, "undoped_in_a_uniform_background": {"gap_change_eV": 0.034, "fermi_level_above_the_conduction_edge_eV": 1.961, "absorption_edge's_rise_eV": 1.998, "optical_mass_in_electron_masses": 0.641, "unscreened_plasma_energy_eV": 2.57}, "undoped_with_rigid_bands": {"fermi_level_above_the_conduction_edge_eV": 1.952, "absorption_edge's_rise_eV": 1.954, "optical_mass_in_electron_masses": 0.642, "optical_mass_by_axis": {"across c": 0.554}, "unscreened_plasma_energy_eV": 2.57, "states_at_the_fermi_level_per_eV_cm3": 3.4e+21}}, "band_at_the_fermi_surface": {"slope_over_the_undoped_band's": 0.99, "at_each_pair_of_k_points": [0.99, 0.99], "with_only_the_seven_nearest_put_down_to_the_array": 0.99, "with_the_array's_own_slowing": 0.98, "weight_kept_percent": 95, "on_the_dopant_percent": 1.9, "mostly_in_its_shell": "d", "on_the_replaced_atom_when_undoped_percent": 2.0}, "scattering_potential_for_electrons_eV_ang3": 20.0, "dopant's_own_levels": [{"shell": "d", "lies": "in the conduction band", "spin": "majority", "mean_eV": 3.01, "range_eV": [2.85, 3.14], "filled_percent": 100, "on_the_dopant_percent": 78}, {"shell": "d", "lies": "in the conduction band", "spin": "majority", "mean_eV": 5.14, "range_eV": [4.76, 5.41], "filled_percent": 0, "on_the_dopant_percent": 58}], "energies_looked_at_eV": [-1.6, 5.5]}}, "run_times": ["PBEsol relaxation of a doped cell in VASP, 14 runs (28 to 63 atoms): 122 to 1,338 s each on 8 vCPUs (AMD EPYC, Intel Xeon).", "r²SCAN relaxation of a doped cell in VASP, 8 runs (28 to 63 atoms): 1,739 to 5,871 s each on 32 vCPUs (AMD EPYC, Intel Xeon).", "r²SCAN relaxation of a doped cell in VASP, 3 runs (28 atoms): 883 to 1,897 s each on 16 vCPUs (AMD EPYC).", "r²SCAN stress of the doped cell in VASP (28 atoms): 1,465 s on 16 vCPUs (AMD EPYC).", "r²SCAN stress of the undoped cell in VASP (28 atoms): 1,023 s on 16 vCPUs (AMD EPYC).", "r²SCAN bands of the doped cell in VASP (28 atoms): 1,256 s on 16 vCPUs (AMD EPYC).", "r²SCAN bands of the undoped cell in VASP (28 atoms): 681 s on 16 vCPUs (AMD EPYC).", "r²SCAN bands of the undoped cell with carriers in a uniform background in VASP (28 atoms): 618 s on 16 vCPUs (AMD EPYC).", "TASK bands of the doped cell in VASP (28 atoms): 1,137 s on 16 vCPUs (AMD EPYC).", "TASK bands of the undoped cell in VASP (28 atoms): 800 s on 16 vCPUs (Intel Xeon).", "TASK bands of the undoped cell with carriers in a uniform background in VASP (28 atoms): 610 s on 16 vCPUs (AMD EPYC).", "LAK bands of the doped cell in VASP (28 atoms): 1,060 s on 16 vCPUs (AMD EPYC).", "LAK bands of the undoped cell in VASP (28 atoms): 643 s on 16 vCPUs (AMD EPYC).", "LAK bands of the undoped cell with carriers in a uniform background in VASP (28 atoms): 654 s on 16 vCPUs (AMD EPYC).", "HSE06 bands of the doped cell in VASP (28 atoms): 6,227 s on 32 vCPUs (AMD EPYC).", "HSE06 bands of the undoped cell in VASP (28 atoms): 2,366 s on 32 vCPUs (AMD EPYC).", "HSE06 bands of the undoped cell with carriers in a uniform background in VASP (28 atoms): 2,464 s on 32 vCPUs (AMD EPYC)."]}